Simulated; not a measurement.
{"property": "adsorption energy", "adsorbate": "Zn(iPr)2", "adsorbate_name": "diisopropylzinc", "adsorbate_formula": "C6H14Zn", "surface": "bare Cu(111)", "series": ["Adsorption of compounds of Zn on bare Cu(111), changing the ligands", "Adsorption of Zn(iPr)2 on the metals, nitrides and oxides that meet in selective deposition, changing the surface"], "definition": "The energy of the slab with one adsorbate, less those of the relaxed clean slab and the free adsorbate, so that a negative one means binding. It has no zero-point, thermal or spin–orbit term.", "method": "Plane-wave PAW DFT, with a dipole correction and Gaussian smearing of 0.2 eV, extrapolated to none. r²SCAN+rVV10 relaxed the slabs at a cutoff of 570 eV with a shifted 2×2 mesh, and their energies are single points with a shifted 3×3 mesh. rev-vdW-DF2 and vdW-DF2 each relaxed the lowest structure and its references again, with no search of its own (so a looser form may be lower in it) and with the slab scaled to its own lattice, at 510 eV (570 for vdW-DF2). The free adsorbate is in a box, at Γ with 0.01 eV of smearing, relaxed from a conformer that the learned potential OrbMol chose. The DFT code's cutoffs are the middle of a smooth edge, and its single points have its search for lower electronic states. The slab's runs have no spin.", "slab": "The slab was cut from the bulk crystal, with 4 atomic layers. The lowest 2 are held at the bulk's places. Its pattern was then repeated in a wider cell. Its cell has 108 Cu, and one adsorbate on one side, which is 0.67 per nm².", "search": "The learned potential PET-MAD with D3 and another learned potential proposed poses from 240 starts and 48 further moves. DFT took a few steps in 10 trials, and went on to relax 5. The search was for the whole molecule, and didn't look for its reactions, whose products may lie much lower. Starts were put in contact, so a barrier may lie between the gas and a structure here.", "known_errors": "Against 16 measured energies of NH₃ and small organic molecules on Cu, Ag, Au and Pt, r²SCAN+rVV10 failed our check. It missed them by 0.22 eV on average (31% of their mean), always binding too strongly, and changes between like cases by 0.22 eV (42%). The other methods' errors in the energies were 11% in rev-vdW-DF2, 34% in vdW-DF2 and 55% in RPBE (4 cases). None of those adsorbates had Zn. Against the RPA on its own structures, on Cu, Ru, Mo and TiN, r²SCAN+rVV10 bound molecules more strongly by 0.42 eV on average (44%, in 38 cases), and atoms and radicals by 0.45 eV (12%, in 17). rev-vdW-DF2 did so by 21% and 13%. In 70 random cases, two searches that were at least as thorough as this one differed by over 0.05 eV in five (by up to 1.2 eV, or about 50%), and in a sixth only one of them found a minimum with the molecule whole. So a lower structure is missed in a few per cent or more. In 25 cases, 1.3 to 2 times the area moved the energy by 0.02 eV on average (1%), and 0.19 at most. On ten metallic faces two more held layers moved CO's and O's energies by 0.06 eV on average (2%), and by 0.13 at most.", "adsorption_energy_eV": {"r²SCAN+rVV10": -1.48, "rev-vdW-DF2": -1.05, "vdW-DF2": -0.53}, "agreement": "The 3 functionals agree on the sign. They span 0.95 eV, or 64% of r²SCAN+rVV10's value.", "lower_product_from_another_start": {"about": "So in r²SCAN+rVV10 the whole adsorbate is at best metastable. The barrier to this wasn't calculated and may be high, and other products may lie lower.", "binding": "It is split into C3H7Zn (bonded to the surface's Cu) and C3H7 (bonded to the surface's Cu). Within the adsorbate 1 Zn–C bond opened.", "energy_from_the_same_zero_eV": {"r²SCAN+rVV10": -1.61, "rev-vdW-DF2": -1.21, "vdW-DF2": -0.7}}, "log10_of_the_desorption_rate_per_s": {"about": "Only an estimate, which takes the binding energy for the barrier. Its prefactor of 1e16 per second is assumed, and could be off by two or three powers of ten. Each 0.1 eV of error in the energy is about another, and r²SCAN+rVV10 mostly binds too strongly, so the true rate is probably higher, and may lie outside the range. A reaction may come first.", "150 °C": {"r²SCAN+rVV10": -2, "range_over_the_functionals": [-2, 10]}, "300 °C": {"r²SCAN+rVV10": 3, "range_over_the_functionals": [3, 11]}}, "in_r²SCAN+rVV10": {"geometry": {"about": "A bond here is a distance within 0.4 Å of the sum of two covalent radii, or 0.3 Å with H.", "binding": "Its Zn is bonded to 3 Cu of the surface; 1 of its C is bonded to 1 Cu of the surface.", "bonds_to_the_surface": {"adsorbate Zn (which had bonds to 2 C) to surface Cu": {"ang": [2.45, 2.46, 2.63], "bond_index_ICOBI": [0.09, 0.12, 0.08]}, "adsorbate C (which had bonds to 2 C, 1 H and 1 Zn) to surface Cu": {"ang": [2.38], "bond_index_ICOBI": [0.18]}}, "height_of_its_lowest_Zn_over_the_outermost_Cu_ang": 2.07, "its_most_changed_bonds_free_and_adsorbed_ang": {"Zn–C": [[1.944, 2.102], [1.944, 1.989]], "C–C": [[1.531, 1.52], [1.531, 1.522], [1.531, 1.525], [1.531, 1.527]]}, "angles_free_and_adsorbed_deg": {"at its bonded Zn": [[179.4], [125.2]]}, "largest_move_in_the_slab_but_for_H_ang": {"Cu": 0.19}, "shortest_distance_to_its_periodic_images_ang": 6.62}, "parts_of_the_energy_eV": {"straining_the_slab": 0.1, "straining_the_adsorbate": 0.79, "joining_the_two_in_those_shapes": -2.37}, "rVV10's_term_within_the_whole_eV": -0.68, "bader_charges_e": {"net_on_the_adsorbate's_atoms": -0.02, "at_its_closest_bonds_before_and_after": {"adsorbate Zn (which had bonds to 2 C)": [0.76, 0.64], "adsorbate C (which had bonds to 2 C, 1 H and 1 Zn)": [-0.26, -0.29], "surface Cu": [-0.03, 0.1]}}, "dipole_of_the_free_adsorbate_debye": 0.31, "work_function_clean_and_covered_eV": [4.94, 4.49], "d_band_centre_of_the_clean_site_from_the_fermi_level_eV": {"Cu": -2.6}, "other_relaxed_structures": [{"binding": "Its Zn is bonded to 3 Cu of the surface, in a hollow with no atom of the next layer beneath it.", "closest_bonds": ["adsorbate Zn (which had bonds to 2 C) to surface Cu, 2.50 Å", "adsorbate Zn (which had bonds to 2 C) to surface Cu, 2.51 Å"], "energy_from_the_same_zero_eV": -1.43}, {"binding": "Its Zn is bonded to 2 Cu of the surface.", "closest_bonds": ["adsorbate Zn (which had bonds to 2 C) to surface Cu, 2.45 Å", "adsorbate Zn (which had bonds to 2 C) to surface Cu, 2.46 Å"], "energy_from_the_same_zero_eV": -1.42}], "structure": {"about": "In Å, from the slab's nearest atom, with z along the outward normal.", "cell_ang": [[13.081, 0.0, 0.0], [-6.541, 11.329, 0.0], [0.0, 0.0, 30.0]], "adsorbate": ["Zn -1.56 0.23 1.88", "C -3.43 2.09 3.19", "C -2.97 0.64 3.22", "C -4.16 -0.31 3.16", "H -4.11 2.31 4.02", "H -3.99 2.31 2.27", "H -2.60 2.80 3.24", "H -2.42 0.46 4.15", "H -4.73 -0.17 2.23", "H -4.86 -0.12 3.99", "H -3.87 -1.37 3.20", "C 0.18 -1.51 3.13", "C 0.44 -0.24 2.33", "C 0.80 0.97 3.19", "H 1.05 -1.73 3.77", "H 0.02 -2.38 2.49", "H -0.68 -1.42 3.80", "H 1.31 -0.44 1.67", "H -0.01 1.26 3.86", "H 1.06 1.84 2.58", "H 1.67 0.73 3.82"], "nearest_atoms_of_the_slab": ["Cu 0.00 0.00 0.00", "Cu 2.21 -1.27 -0.22", "Cu -4.37 0.00 -0.19", "Cu -2.21 1.29 -0.24", "Cu -4.37 2.54 -0.19", "Cu -2.20 -1.26 -0.20", "Cu 0.00 -2.54 -0.21", "Cu 2.20 1.29 -0.22", "Cu 0.00 2.54 -0.19", "Cu -6.54 -1.25 -0.20", "Cu -6.54 1.27 -0.20", "Cu -4.36 -2.52 -0.19", "Cu -2.18 3.79 -0.20", "Cu 2.18 3.79 -0.19", "Cu 4.37 0.01 -0.20", "Cu -4.36 5.05 -0.19", "Cu 2.18 -3.78 -0.19", "Cu -2.19 -3.77 -0.19", "Cu -0.01 -5.04 -0.19", "Cu -6.55 3.79 -0.19", "Cu 1.43 0.01 -2.20"]}}, "as_the_other_functionals_relaxed_it": {"rev-vdW-DF2": {"lattice_longer_by_percent": 1.3, "binding": "Its Zn is bonded to 3 Cu of the surface, in a hollow with no atom of the next layer beneath it.", "bond_from_its_Zn_to_Cu_ang": 2.5}, "vdW-DF2": {"lattice_longer_by_percent": 5.4, "binding": "Its Zn is bonded to 2 Cu of the surface.", "bond_from_its_Zn_to_Cu_ang": 2.69}}, "orbital_levels_from_the_vacuum_eV": {"about": "An empty level within 1.2 eV of the vacuum is left out.", "r²SCAN+rVV10": {"free_adsorbate": {"highest_filled": -5.28}}}, "runs_below": "They are those on the slab with its adsorbate, and any that ran out of memory. The references' had like inputs, and are left out with their warnings. The first steps were stopped after six on purpose, which the DFT code can call a failure.", "run_times": ["run in the DFT code that needed more memory, 3 runs: 38 to 180 s each on 8 vCPUs (AMD EPYC, Intel Xeon).", "relaxations with a learned potential, and not DFT (129 atoms): 35 s on one shared H100.", "search for poses with the learned potential PET-MAD-S 1.6.0 and D3 (129 atoms): 1,492 s on 16 vCPUs (Intel Xeon).", "r²SCAN+rVV10 first steps from several poses in the DFT code, 3 runs (129 atoms): 1,837 to 3,274 s each on 8 vCPUs (AMD EPYC).", "r²SCAN+rVV10 relaxation, 5 runs (129 atoms): 260 to 2,997 s each on 8 vCPUs (AMD EPYC).", "r²SCAN+rVV10 single point, 4 runs (129 atoms): 610 to 1,224 s each on 16 vCPUs (AMD EPYC).", "rev-vdW-DF2 relaxation, 2 runs (129 atoms): 630 to 1,194 s each on 8 vCPUs (AMD EPYC).", "rev-vdW-DF2 single point, 2 runs (129 atoms): 134 to 168 s each on 16 vCPUs (AMD EPYC).", "vdW-DF2 relaxation, 2 runs (129 atoms): 875 to 1,139 s each on 16 vCPUs (AMD EPYC, Intel Xeon).", "vdW-DF2 single point, 2 runs (129 atoms): 113 to 162 s each on 32 vCPUs (Intel Xeon)."]}